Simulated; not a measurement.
{"material": "amorphous Zn₇₁In₂₉ oxide", "family": "amorphous oxide semiconductors", "design": {"base": "Zn", "second": "In", "second_percent": 29, "third": null, "third_percent": 0, "fourth": null, "fourth_percent": 0}, "nominal_atomic_percent": {"In": 13.52, "O": 53.38, "Zn": 33.1}, "method": "One cell of this glass, which learned potentials quenched from the melt and DFT then relaxed. One cell's values scatter about the glass's. Springs kept the hot anions from pairing. So fast a quench leaves more disorder than a real glass has, and the composition may really crystallise or unmix. VASP then calculated the cells in r²SCAN+rVV10 at one k-point, without spin. A learned potential proposes how the ions follow a strain or a field, and directions in which it slides are pinned. That can leave one cell's modulus a fifth too high. The moduli are Voigt's averages, an upper bound. Neighbours are counted within 1.32 times the cation's usual distance to its three nearest anions, and their means are over the cations. The mean bond length averages each kind of bond's median. The formation energy is from the elements' crystals and molecules, with no correction. The electrons' responses are plain r²SCAN's. The spectrum is of independent electrons on a finer mesh, with the empty bands raised by HSE06's shift. Tauc's line is fitted where α is 30,000 to 200,000 per cm, and no gap is given where it ends well below the cells' lowest transitions. The index is at 633 nm, from ε∞ in a finite field, with that spectrum's dispersion.", "check_against_measurements": {"summary": "Against measurements on dense films and bulk glasses of oxides and oxynitrides, this method's mean error, and its root-mean-square error in a change, were: density 1% low and 5% (45 cases); Young's modulus 18% low and 21% (29 cases); index 1% high and 3% (34 cases); dielectric constant κ 3% low and 37% (76 cases); Tauc gap 13% low and 23% (31 cases, and 1 with no value). Over amorphous materials of all sorts, they were 1% high and 2% for 50 bond lengths, and 1% high and 13% for 53 coordination numbers. No formation energy or thermal conductivity was compared.", "properties": {"density": {"bar": "met", "least_change_taken_as_resolved": "12%"}, "Young's modulus": {"bar": "missed, with an error in a change of 21% (23% among films), against a bar of 11% and 64% for predicting no change", "least_change_taken_as_resolved": "26%"}, "refractive index": {"bar": "missed, with an error in a change of 4.1% among films, against a bar of 3.5% and 19% for predicting no change", "least_change_taken_as_resolved": "7%"}, "dielectric constant κ": {"bar": "missed, with an error in a change of 37% (45% among films), against a bar of 15% and 90% for predicting no change", "least_change_taken_as_resolved": "57%"}, "mean bond length": {"bar": "missed, with an error in a change of 2.7% among films, against a bar of 2% and 22% for predicting no change", "least_change_taken_as_resolved": "4%"}, "mean coordination number": {"bar": "missed, with an error in a change of 13% (15% among films), against a bar of 10% and 69% for predicting no change", "least_change_taken_as_resolved": "17%"}}}, "atoms_in_the_cell": {"In": 14, "O": 55, "Zn": 34}, "density_g_per_cm3": 6.128, "youngs_modulus_gpa": 106.596, "mean_coordination": 4.521, "mean_bond_length_angstrom": 2.042, "formation_energy_ev_per_atom": -1.617, "static_dielectric_constant": 13.785, "bulk_modulus_gpa": 113.394, "shear_modulus_gpa": 39.676, "hse06_gap_between_levels_at_gamma_ev": 2.127, "failures": [], "structure_from_the_learned_potential": {"cubic_cell_side_angstrom": 10.875, "positions_angstrom": {"In": [[9.401, 4.99, 2.414], [1.31, 7.945, 0.436], [5.828, 7.961, 8.419], [5.086, 0.312, 2.66], [10.831, 8.141, 8.359], [8.816, 7.509, 5.679], [5.788, 9.558, 5.674], [10.076, 1.685, 0.134], [4.018, 1.866, 10.718], [3.186, 6.725, 6.063], [10.098, 9.651, 2.915], [4.308, 7.507, 2.975], [1.614, 4.404, 1.296], [8.424, 10.868, 8.042]], "O": [[0.379, 4.701, 8.933], [6.803, 1.195, 8.931], [5.336, 6.336, 9.905], [6.738, 1.099, 3.763], [4.95, 6.041, 4.628], [5.49, 3.48, 10.514], [9.184, 3.099, 3.375], [6.792, 4.144, 2.166], [10.566, 8.301, 4.645], [3.509, 8.118, 1.088], [2.039, 10.217, 6.376], [4.416, 8.29, 6.694], [2.503, 3.312, 10.556], [6.149, 7.008, 2.121], [8.913, 10.607, 10.104], [4.443, 9.377, 9.107], [2.687, 7.881, 4.268], [8.134, 1.5, 6.461], [4.011, 3.105, 4.862], [1.009, 8.988, 2.148], [5.545, 3.678, 7.422], [3.537, 5.325, 7.719], [7.565, 7.725, 9.715], [1.748, 7.397, 7.522], [9.644, 6.654, 7.405], [8.533, 9.042, 1.773], [10.13, 0.278, 4.441], [8.437, 5.466, 0.517], [4.307, 2.215, 2.013], [6.942, 6.738, 6.96], [6.872, 3.829, 5.065], [6.738, 9.705, 7.523], [8.222, 4.254, 8.769], [10.532, 3.751, 0.777], [3.578, 5.226, 2.015], [2.967, 0.253, 3.393], [1.336, 3.121, 3.354], [2.038, 6.104, 10.657], [7.719, 9.155, 4.765], [2.798, 0.18, 0.352], [8.348, 6.37, 3.863], [9.814, 9.546, 7.194], [10.808, 0.66, 1.803], [10.176, 4.042, 5.859], [3.47, 1.104, 8.735], [10.342, 7.435, 10.318], [5.547, 0.043, 0.648], [0.402, 5.973, 2.283], [4.857, 0.608, 6.173], [0.304, 1.457, 9.3], [8.087, 2.095, 0.668], [1.985, 5.426, 4.924], [5.039, 9.371, 3.732], [1.45, 9.2, 9.5], [1.94, 2.749, 6.91]], "Zn": [[8.061, 6.215, 8.546], [5.025, 3.976, 1.533], [4.161, 9.626, 0.089], [2.886, 9.732, 4.673], [1.951, 5.818, 8.723], [10.148, 5.355, 10.41], [7.2, 2.782, 7.91], [6.873, 6.666, 0.368], [2.918, 1.043, 6.802], [8.649, 3.156, 5.306], [1.413, 2.998, 8.904], [6.12, 5.18, 6.245], [8.208, 0.284, 4.881], [9.944, 4.617, 7.579], [3.564, 4.759, 3.945], [6.635, 5.345, 3.654], [5.237, 0.23, 8.224], [1.742, 0.232, 9.578], [1.76, 10.779, 1.889], [0.185, 9.979, 5.776], [3.885, 6.38, 0.252], [5.747, 2.192, 5.264], [8.885, 8.755, 10.764], [7.214, 0.529, 10.757], [3.667, 3.605, 6.763], [0.962, 6.969, 3.849], [1.082, 3.752, 5.335], [4.931, 4.623, 9.039], [10.699, 1.906, 3.309], [7.476, 8.082, 3.034], [2.976, 2.176, 3.486], [2.858, 9.032, 7.947], [7.477, 3.813, 10.765], [7.541, 2.413, 2.558]]}}, "structure_relaxed_by_dft": {"cubic_cell_side_angstrom": 10.847, "positions_angstrom": {"In": [[9.352, 4.981, 2.396], [1.293, 7.904, 0.45], [5.816, 7.953, 8.394], [5.069, 0.303, 2.66], [10.803, 8.118, 8.34], [8.791, 7.495, 5.674], [5.768, 9.538, 5.652], [10.046, 1.676, 0.123], [4.026, 1.861, 10.698], [3.173, 6.709, 6.047], [10.066, 9.633, 2.912], [4.281, 7.473, 2.956], [1.605, 4.38, 1.306], [8.412, 0.001, 8.028]], "O": [[0.385, 4.675, 8.904], [6.787, 1.192, 8.92], [5.326, 6.325, 9.866], [6.719, 1.084, 3.761], [4.934, 6.031, 4.632], [5.473, 3.477, 10.498], [9.165, 3.093, 3.358], [6.803, 4.147, 2.169], [10.531, 8.288, 4.635], [3.483, 8.086, 1.082], [2.031, 10.188, 6.371], [4.408, 8.268, 6.674], [2.494, 3.286, 10.548], [6.125, 6.989, 2.115], [8.91, 10.588, 10.081], [4.431, 9.363, 9.082], [2.677, 7.857, 4.253], [8.128, 1.502, 6.451], [4.004, 3.09, 4.853], [1.0, 8.952, 2.156], [5.53, 3.648, 7.403], [3.536, 5.309, 7.696], [7.542, 7.729, 9.687], [1.744, 7.379, 7.5], [9.625, 6.631, 7.39], [8.493, 9.045, 1.769], [10.115, 0.295, 4.434], [8.409, 5.46, 0.497], [4.317, 2.21, 2.019], [6.931, 6.728, 6.945], [6.859, 3.828, 5.061], [6.728, 9.689, 7.496], [8.211, 4.235, 8.742], [10.497, 3.729, 0.774], [3.575, 5.23, 2.016], [2.953, 0.245, 3.392], [1.347, 3.134, 3.308], [2.021, 6.068, 10.636], [7.697, 9.134, 4.757], [2.788, 0.195, 0.352], [8.335, 6.36, 3.856], [9.773, 9.508, 7.175], [10.769, 0.648, 1.791], [10.152, 4.044, 5.824], [3.461, 1.13, 8.714], [10.311, 7.405, 10.292], [5.526, 0.034, 0.65], [0.39, 5.962, 2.259], [4.841, 0.607, 6.146], [0.278, 1.452, 9.244], [8.06, 2.082, 0.665], [1.977, 5.415, 4.907], [5.03, 9.332, 3.709], [1.439, 9.178, 9.488], [1.928, 2.737, 6.879]], "Zn": [[8.047, 6.199, 8.542], [5.03, 3.979, 1.549], [4.13, 9.594, 0.09], [2.872, 9.697, 4.669], [1.95, 5.798, 8.702], [10.13, 5.331, 10.38], [7.196, 2.766, 7.876], [6.852, 6.658, 0.365], [2.912, 1.04, 6.774], [8.632, 3.138, 5.281], [1.425, 2.981, 8.874], [6.101, 5.17, 6.244], [8.192, 0.278, 4.872], [9.927, 4.603, 7.55], [3.556, 4.737, 3.938], [6.615, 5.347, 3.658], [5.223, 0.238, 8.2], [1.725, 0.239, 9.547], [1.749, 10.746, 1.884], [0.184, 9.955, 5.767], [3.872, 6.353, 0.23], [5.742, 2.193, 5.253], [8.872, 8.734, 10.742], [7.194, 0.503, 10.74], [3.66, 3.583, 6.753], [0.948, 6.961, 3.826], [1.084, 3.743, 5.312], [4.927, 4.605, 9.012], [10.68, 1.907, 3.291], [7.44, 8.074, 3.031], [2.969, 2.159, 3.485], [2.85, 9.012, 7.934], [7.465, 3.796, 10.729], [7.521, 2.396, 2.552]]}}, "run_times": ["melt and quench on the learned potential PET-MAD-S 1.6, 6 runs (103 atoms): 2,245 to 2,975 s each on 16 vCPUs (AMD EPYC, Intel Xeon).", "r²SCAN+rVV10 relaxation in VASP, 6 runs (103 atoms): 761 to 2,660 s each on 16 vCPUs (AMD EPYC, Intel Xeon).", "r²SCAN response to a field in VASP, 4 runs (103 atoms): 1,825 to 3,846 s each on 16 vCPUs (AMD EPYC, Intel Xeon).", "r²SCAN+rVV10 force constants in VASP, 4 runs (103 atoms): 1,741 to 3,863 s each on 16 vCPUs (AMD EPYC, Intel Xeon).", "r²SCAN+rVV10 elastic constants in VASP, 6 runs (103 atoms): 1,940 to 18,004 s each on 16 vCPUs (AMD EPYC).", "HSE06 levels in VASP, 4 runs (103 atoms): 259 to 407 s each on 16 vCPUs (AMD EPYC, Intel Xeon).", "r²SCAN optical spectrum in VASP, 4 runs (103 atoms): 1,417 to 1,812 s each on 16 vCPUs (AMD EPYC, Intel Xeon).", "r²SCAN response to a field in VASP (again, by damped steps, as the Born charges had missed their sum rule), 2 runs (103 atoms): 3,273 to 3,525 s each on 16 vCPUs (AMD EPYC, Intel Xeon)."]}